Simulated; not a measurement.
{"formula": "ZrPt5Au2", "space_group": "Fmmm", "property": "orbital make-up of the electronic states", "method": {"name": "r²SCAN, with Löwdin's projections of the states", "program": "our DFT code", "known_error": "In our tests on 61 crystals, our DFT code and VASP agreed within 0.05 eV on a centre and 1 point on a share nine times in ten, but another choice of orbitals often changes a share by 10 to 60% of itself, and typically moves a centre by 0.1 eV, or by 0.3 for an early metal's d and 0.7 for a metal's p."}, "notes": ["Our DFT code projects the states on free atoms' orbitals, made orthogonal by Löwdin's method, and our own script averages over energy, so counts and shares are approximate.", "A shell's centre is the mean energy of the middle 80% of its filled states, over all its element's atoms, and its marks are the means around their 10% and 90% points. Its count includes its share of the bonds, so a formally empty shell has one too.", "Energies are from the Fermi level, and states are counted down to −12 eV, or −17 for Zr 4d. A shell may have gaps between its marks, so its centre is a mean and needn't be a level. Weight in a distant band can pull a mark far out, and the centre too.", "Densities of states are of both spins, and are converged to about 5%, except beside narrow peaks and in dips. Those at the Fermi level are averaged over about 0.1 eV, so beside a steep edge they take in its tail.", "The rest of the states lies in shells that aren't named, such as most elements' outer s, or in no orbital, as between the atoms. Most metals' empty p shells aren't projected on, so their neighbours' counts and shares take in part of that weight.", "These states are calculated without spin–orbit coupling, which would split Au 5d and Pt 5d."], "structure": {"cell": {"a": 5.757, "b": 7.84, "c": 11.601}, "sites": [["Zr", "4a", 0, 0, 0], ["Pt", "4b", 0, 0, 0.5], ["Pt", "16j", 0.25, 0.25, 0.1228], ["Au", "8i", 0, 0, 0.254]], "relaxed_in": "r²SCAN", "starting_structure": "a calculated one from the Alexandria database"}, "values": {"filled_shells": {"Zr 4d": {"electrons_per_atom": 2.8, "centre_eV": -3.67, "lower_mark_eV": -6.3, "upper_mark_eV": -1.0}, "Pt 5d": {"electrons_per_atom": 9.0, "centre_eV": -3.24, "lower_mark_eV": -5.8, "upper_mark_eV": -1.0}, "Au 5d": {"electrons_per_atom": 9.7, "centre_eV": -4.58, "lower_mark_eV": -6.4, "upper_mark_eV": -1.9}}, "states_at_the_fermi_level_per_eV_per_atom": 0.41, "mean_states_per_eV_per_atom_in_ranges_from_the_fermi_level": {"−1.5 to 0 eV": 0.89, "−0.3 to 0 eV": 0.52, "0 to 0.3 eV": 0.45, "0 to 1.5 eV": 0.44}, "shares_at_the_fermi_level_percent": {"Pt 5d": 67, "Zr 4d": 7, "Au 5d": 7, "the rest": 18}, "states_at_the_fermi_level_per_eV_per_atom_of_its_element": {"Zr 4d": 0.24, "Pt 5d": 0.45, "Au 5d": 0.11}}, "ground_state": {"method": "r²SCAN", "program": "our DFT code", "energy_above_hull_meV_per_atom": 85, "magnetic_order": "none"}, "notes_on_the_results": {"notes": ["Within 1.5 eV of the Fermi level the density of states, per eV and atom and averaged over about 0.1 eV, is highest (1.28) at −1.30 eV. Within 1.5 eV of the Fermi level it is lowest (0.36) at +0.60 eV."]}, "run_times": {"this_property": ["Our DFT code, r²SCAN single point with density of states (8 atoms, 8×8×8 k-mesh, 15×15×15 k-mesh for the density of states): 23 s on 16 vCPUs (AMD EPYC)."]}}